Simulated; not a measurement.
{"property": "capture of carriers at a defect's level", "host": "α-quartz SiO₂", "formula": "SiO2", "space_group": "P3_221", "defect": "Mg on a site of Si next to Mg on a site of Si", "symbol": "Mg_Si–Mg_Si", "level": "(-1/-2)", "method": "Every value is calculated by DFT, and not measured, in our plane-wave PAW DFT code. Each is under its method's name: the screened hybrid HSE06; DD-r²SCAN, which is r²SCAN with a share of 1/ε∞ = 0.417 of unscreened exact exchange; the middle-range hybrid HISS; or plain r²SCAN, whose gap is too narrow. The cell has 144 sites, on r²SCAN's lattice, with one mean-value k-point and smooth cutoffs centred on 510 eV (HSE06 and HISS) and 540 eV (DD-r²SCAN and r²SCAN). Each charge's start came from a search of many sites, shapes and spins in r²SCAN and HSE06, on an earlier build. HSE06 relaxed those starts. To find two states that a downhill path joins, one charge's structure is then given the other charge and relaxed. Each method relaxed both states at those spins, and followed each along the line through the minima, with closed shells kept unpolarised. Lower electronic states were searched for at both minima's structures, and not at the other points. The points take a looser SCF tolerance than the default, which moved a test's energy by under 0.2 meV. Where the carrier leaves its orbital on the defect, the difference of the two curves is extended as a straight line. Levels have Kumagai and Oba's correction (Phys. Rev. B 89, 195205), and count from that method's own band edges. The ions beyond the cell are added, as a second vibration that a point charge displaces, to the relaxation energies, Huang–Rhys factors, light, barriers and cross-sections. Cross-sections follow Alkauskas, Yan and Van de Walle (Phys. Rev. B 90, 075202), on each method's anharmonic curves. All take HSE06's electron–phonon coupling with the bands within 26 meV of the edge, uncorrected for the cell's charge, and a point charge's Sommerfeld factor at HSE06's harmonic mean mass. That analysis is by our own code. There is no spin–orbit coupling, dispersion term, vibrational entropy or narrowing of the gap by vibrations.", "lab_check": {"result": "This kind missed most of the marks that were set before it was compared with measurements. Only its levels passed. The figures are HSE06's, mostly for Si, Ge and GaN, and no gate oxide or silicon nitride was checked.", "levels": "Passed in HSE06 and DD-r²SCAN, and missed in the other two. 55 of 57 were found, and missed by 0.13 eV on average (10% of the gap), and by up to 0.67. DD-r²SCAN's missed by 0.13, HISS's by 0.18 and r²SCAN's by 0.28. Differences within a host missed by 0.14 eV, which is 90% of their mean size, though those over 0.2 eV had the right sign in 93% of pairs. The only three in oxides (Ga₂O₃ and ZnO) were all about 0.4 eV too shallow (34 to 71% of their depth). HSE06's gaps of GaN and AlN are 8% too narrow, and the other hybrids' 5 to 16% too wide. Oxides' gaps may be further off.", "relaxation_energies": "Missed. 20 were too large by 0.17 eV on average (53% of the measured mean), as an offset and not a factor, and the other hybrids' were larger still. In GaN about 0.07 eV of that comes from how the measured ones are defined. Changes within a host were good to 28%, and those over 0.1 eV had the right sign in 96% of pairs. Ten phonon energies were 37% too low, largely as they leave out the ions beyond the cell.", "light": "Missed. All 16 energies were too low, by 0.45 eV on average (17%; DD-r²SCAN's missed by 12% and HISS's by 11%) and by up to 1.3 in ZnO, though changes over 0.2 eV within a host all had the right sign. Ten widths in GaN were within 11% on average, but their order was unreliable.", "cross_sections": "Missed badly. 30 of 44 got a value. The 16 that release under three times their relaxation energy were off by a median factor of 10, and by up to 10⁵. The other 14 were off by a median factor of about 6,000, and by up to 10¹⁰ or more, nearly all too low, as were all 7 at attractive centres.", "barriers": "Missed. The cross-sections' own had a value for only 11, which missed by 0.02 eV on average, or as much as their size. Of the 16 classical barriers on the curves, 8 were under 0.1 eV, and the rest were 0.12 to 2.3 eV. So a high barrier or a small cross-section here doesn't show that the real capture is slow."}, "known_error": "A random sample, of 69 levels of 25 defects, was repeated in HSE06 in a cell about twice as large, at one k-point. In gaps over 2 eV the levels moved by 0.3% of the gap on average, the relaxation energies by 1.5% of their mean and the barriers by 5% of theirs. In narrower gaps those were 1.3%, 7% and 27%, the last mostly in a few cases. Cross-sections typically moved under twofold, but at worst by over 10⁵ (in Ge). By the later, fuller set of those repeats, about one in nine distances between the minima, and one in seven Huang–Rhys factors, moved by 10% or more. Searching 26 crossings in all coordinates changed their barriers by about 20% of their mean, and lowered 5 by over 0.1 eV. In a small cell, VASP's HSE06 repeated 172 sums of the two relaxation energies to 0.3% of their mean in the wider gaps, and to 0.5% in the narrower. In one more it ended in another electronic state, and was 55% higher. A barrier that rests on an extended curve is rough. Searching 61 defects again, with three times the random moves, found a lower state at 7 of their 183 stable charges (4%).", "definitions": "Q is the mass-weighted distance along the straight line from the higher charge's minimum (x = 0) to the lower's (x = 1). A charge's relaxation energy is its energy at the other's structure above its own minimum. Its phonon energy is from the cell's curvature along Q about that minimum, and its Huang–Rhys factor counts the phonons in its relaxation. A barrier on the curves is the least classical energy at which the two states meet, with the carrier at its band's edge. Tunnelling or a crossing off the line can make a real activation energy far lower, and a repulsive centre's field adds to it. Marcus's is (released − λ)²/4λ, for the mean relaxation energy λ, where the two are within twofold. A capture is inverted if it releases more than the final charge's relaxation energy. Light's energies are vertical ones, between the level and that band's edge. They're given where they lie in the gap and both charges keep the carrier on the defect, and don't show that it glows. A width is at half height, for a Gaussian. It takes one vibration along the line for all those in the cell, and so is narrower than they would give wherever soft and stiff ones both take part. A cross-section is for direct capture by many phonons alone, into one final structure, and is the coefficient over √(3kT/m), with the density-of-states mass. It leaves out capture through excited or hydrogen-like states, other vibrations, Auger capture and light, so a real one can be far larger. The carrier is taken to be in its band, though many oxides trap holes by themselves. A host's atom between the sites, with an empty site beside it, has sometimes just swung aside by about 1 Å, with its bonds whole. A small v is a vacancy.", "notes_with_values_in_HSE06_unless_they_name_another_method": ["Some of these results are doubtful; see the notes after them."], "band_gap_eV": {"HSE06": 7.82, "DD-r²SCAN": 10.58, "HISS": 8.97, "r²SCAN": 6.61}, "level_above_valence_band_eV": {"HSE06": 4.89, "DD-r²SCAN": 6.68, "HISS": 5.58, "r²SCAN": 3.97}, "distance_between_the_minima_u½Å": {"HSE06": 4.83, "DD-r²SCAN": 4.37, "HISS": 3.91, "r²SCAN": 5.35}, "longest_move_of_an_atom_Å": {"HSE06": 0.58, "DD-r²SCAN": 0.37, "HISS": 0.37, "r²SCAN": 0.7}, "part_of_each_relaxation_energy_from_ions_beyond_the_cell_eV": 0.33, "states": [{"charge": -1, "net_spin_μB": 1, "structure_in_HSE06": "One O lies between the sites, with 1 O at 1.31 Å and 1 Mg at 2.26 Å. One Mg lies between the sites, with 4 O at 1.83 to 2.20 Å. One Mg lies between the sites, with 4 O at 1.83 to 2.26 Å. A 4-fold site of Si is empty, 1.44 Å from the O, 4.31 Å from the Mg and 1.22 Å from the Mg. A 4-fold site of Si is empty, 3.30 Å from the O, 1.33 Å from the Mg and 2.09 Å from the Mg. A 2-fold site of O is empty, 1.75 Å from the O, 2.94 Å from the Mg and 1.20 Å from the Mg.", "relaxation_energy_eV": {"HSE06": 1.83, "DD-r²SCAN": 1.87, "HISS": 1.87, "r²SCAN": 1.63}, "phonon_energy_meV": {"HSE06": 22, "DD-r²SCAN": 27, "HISS": 30, "r²SCAN": 24}, "Huang_Rhys_factor": {"HSE06": 69.0, "DD-r²SCAN": 60.0, "HISS": 54.0, "r²SCAN": 57.0}}, {"charge": -2, "net_spin_μB": 0, "structure_in_HSE06": "One O lies between the sites, with 1 O at 1.46 Å and 1 Mg at 2.02 Å. One Mg lies between the sites, with 4 O at 1.83 to 2.26 Å. One Mg lies 0.88 Å from a 4-fold site of Si, with 5 O at 1.86 to 2.29 Å. A 4-fold site of Si is empty, 3.38 Å from the O, 1.24 Å from the Mg and 2.28 Å from the Mg. A 2-fold site of O is empty, 1.95 Å from the O, 2.85 Å from the Mg and 1.11 Å from the Mg. The two empty sites are 1.62 Å apart.", "relaxation_energy_eV": {"HSE06": 1.94, "DD-r²SCAN": 1.89, "HISS": 1.87, "r²SCAN": 1.87}, "phonon_energy_meV": {"HSE06": 32, "DD-r²SCAN": 28, "HISS": 30, "r²SCAN": 31}, "Huang_Rhys_factor": {"HSE06": 53.0, "DD-r²SCAN": 58.0, "HISS": 54.0, "r²SCAN": 52.0}}], "electron_capture": {"reaction": "Mg_Si–Mg_Si(-1) + e⁻ → Mg_Si–Mg_Si(-2)", "centre": "repulsive", "energy_released_eV": {"HSE06": 2.93, "DD-r²SCAN": 3.9, "HISS": 3.4, "r²SCAN": 2.64}, "Marcus's_barrier_eV": {"HSE06": 0.15, "DD-r²SCAN": 0.54, "HISS": 0.31, "r²SCAN": 0.11}, "emitted_light_eV": {"HSE06": 1.0, "DD-r²SCAN": 2.01, "HISS": 1.52, "r²SCAN": 0.77}, "its_width_at_0_K_eV": {"HSE06": 0.56, "DD-r²SCAN": 0.66, "HISS": 0.68, "r²SCAN": 0.52}, "absorbed_light_that_frees_the_carrier_eV": {"HSE06": 4.76, "DD-r²SCAN": 5.78, "HISS": 5.26, "r²SCAN": 4.27}, "doubts_on_the_cross_section": "With the coupling at Mg_Si–Mg_Si(-1) instead, HSE06 gives 6.2e-23 cm². A point charge overstates the repulsion of so heavy or weakly screened a carrier.", "direct_multiphonon_cross_section_at_300_K_cm²": {"HSE06": 4.2e-21, "r²SCAN": 2e-20}, "in_HSE06": {"coupling_eV_per_u½Å": 0.028, "coupling_taken_at": "Mg_Si–Mg_Si(-2)", "Sommerfeld_factor_at_300_K": 3.5e-05, "coefficient_at_300_K_cm³_per_s": 7e-14, "cross_section_cm²": {"150 K": 1.1e-22, "450 K": 3e-20}, "its_activation_energy_near_300_K_eV": 0.13}}, "hole_capture": {"reaction": "Mg_Si–Mg_Si(-2) + h⁺ → Mg_Si–Mg_Si(-1)", "centre": "attractive", "energy_released_eV": {"HSE06": 4.89, "DD-r²SCAN": 6.68, "HISS": 5.58, "r²SCAN": 3.97}, "barrier_rests_on_an_extended_curve_in": "HSE06, DD-r²SCAN and HISS", "barrier_on_the_curves_eV": {"HSE06": "1.7 to over 2.5, by where the extension begins", "DD-r²SCAN": "over 2.5", "r²SCAN": "not found, as the level stops moving"}, "Marcus's_barrier_eV": {"HSE06": 1.2, "DD-r²SCAN": "over 2.5", "HISS": 1.84, "r²SCAN": 0.7}, "emitted_light_eV": {"HSE06": 3.06, "DD-r²SCAN": 4.8, "HISS": 3.71, "r²SCAN": 2.34}, "its_width_at_0_K_eV": {"HSE06": 0.64, "DD-r²SCAN": 0.66, "HISS": 0.68, "r²SCAN": 0.56}, "absorbed_light_that_frees_the_carrier_eV": {"HSE06": 6.83, "DD-r²SCAN": 8.57, "HISS": 7.45, "r²SCAN": 5.84}, "no_cross_section": "The curves give none."}, "agreement_between_methods": {"the_level_lies": {"in the gap's upper half": "HSE06, DD-r²SCAN, HISS and r²SCAN"}, "the_lower_barrier_on_the_curves_is": {"the electron's": "DD-r²SCAN and HISS"}, "the_electron's_capture_is": {"inverted": "HSE06, DD-r²SCAN, HISS and r²SCAN"}, "the_hole's_capture_is": {"inverted": "HSE06, DD-r²SCAN, HISS and r²SCAN"}, "range_of_λ_among_the_hybrids_as_percent_of_its_mean": 1}, "atoms_in_HSE06": {"orbital_that_takes_the_carrier": "By Löwdin's projections at x = 0.4 and one k-point, which can make like atoms differ, it has 66% on O1 (mostly p) and 26% on O2 (mostly p), and 0% on the half of the atoms that is furthest from the defect.", "bonds_and_near_distances_that_change_most_Å_from_-1_to_-2": ["O2–Mg2 2.779 → 2.291", "O4–Mg2 2.007 → 2.263", "O1–Mg2 2.259 → 2.015", "O2–O1 1.311 → 1.465", "Si1–O2 1.696 → 1.606", "O8–Mg1 2.200 → 2.261"], "columns": "atom | place at x = 0, in Å from the defect's middle | move to x = 1, in Å | moments at x = 0 and 1, in μB | Bader charges likewise", "nearest_atoms": ["O1 | -0.92 -1.36 1.24 | -0.16 -0.37 -0.41 | 0.65 0.00 | -0.20 -0.68", "Mg1 | 1.90 0.84 -1.72 | -0.05 -0.06 0.04 | 0.00 0.00 | 1.76 1.75", "Mg2 | -0.75 0.59 0.10 | -0.17 -0.41 0.11 | 0.00 0.00 | 1.77 1.77", "O2 | -2.22 -1.41 1.36 | -0.09 0.21 0.05 | 0.27 0.00 | -0.69 -1.02", "O3 | -0.98 1.05 1.91 | 0.18 -0.03 -0.04 | 0.03 0.00 | -1.63 -1.66", "O4 | 0.19 1.65 -1.31 | -0.05 -0.14 0.05 | 0.00 0.00 | -1.68 -1.68", "O5 | 1.23 -0.81 -2.28 | 0.02 -0.05 -0.04 | 0.00 0.00 | -1.66 -1.66", "O6 | -2.39 0.52 -0.71 | -0.04 0.19 -0.03 | 0.00 0.00 | -1.66 -1.65", "O7 | 2.66 0.67 -0.06 | 0.17 0.01 -0.08 | 0.00 0.00 | -1.67 -1.67", "O8 | 3.52 1.05 -3.19 | 0.01 0.00 0.02 | 0.00 0.00 | -1.70 -1.70", "Si1 | -2.93 -2.06 2.75 | 0.03 0.09 -0.07 | 0.02 0.00 | 3.33 3.33"]}, "curves_in_HSE06": {"columns": "x | Q in u½Å | the cell's energy in eV above its own minimum, of Mg_Si–Mg_Si(-1) | of Mg_Si–Mg_Si(-2). Brackets mark a point that the curve leaves out, as one charge's electrons are changing their state there or before it, and a dash one that wasn't obtained.", "points": ["-1.06 | -5.14 | 2.596 | (5.417)", "-0.82 | -3.94 | 1.418 | (4.016)", "-0.58 | -2.81 | 0.647 | 3.043", "-0.34 | -1.63 | 0.189 | 2.332", "0.00 | 0.00 | 0.000 | 1.603", "0.20 | 0.97 | 0.050 | 1.193", "0.40 | 1.93 | 0.198 | 0.773", "0.60 | 2.90 | 0.466 | 0.387", "0.80 | 3.86 | 0.892 | 0.106", "1.00 | 4.83 | 1.495 | 0.000", "1.23 | 5.96 | (2.366) | 0.163", "1.45 | 6.99 | (3.191) | 0.605", "1.68 | 8.10 | – | 1.395", "1.92 | 9.29 | – | 2.583"]}, "host_crystal": {"primitive_cell_Å": ["4.9192 0.0000 0.0000", "-2.4596 4.2602 0.0000", "0.0000 0.0000 5.4160"], "supercell_matrix": [[-2, 1, 0], [-2, -3, 0], [2, 1, 2]], "nearest_image_Å": 13, "means_over_directions_in_r²SCAN": {"optical_permittivity": 2.4, "static_permittivity": 4.5, "mean_longitudinal_optical_phonon_meV": 124}, "masses_of_one_band_and_valley_in_HSE06": {"electron": {"density_of_states": 0.49, "harmonic_mean": 0.49}, "hole": {"density_of_states": 4.2, "harmonic_mean": 3.0}}}, "notes_on_the_results": {"notes_with_values_in_HSE06_unless_they_name_another_method": ["In Mg_Si–Mg_Si(-1), Mg has left its site.", "This Mg_Si–Mg_Si(-2) lies 0.70 eV above the lowest that was found at that charge, and so is metastable. The level between the two charges' lowest states is at 4.19 eV from the valence band's edge.", "In Mg_Si–Mg_Si(-2), Mg has left its site.", "In HSE06 the range of the hole's barrier includes an extension from a point at which two orbitals seem to mix, which tends to be too high.", "In DD-r²SCAN and HISS an atom ended over 0.25 Å from its start, so the values are for another structure than HSE06's.", "In r²SCAN the level stops moving along the line before it reaches the valence band. An excited state, which an extended curve may follow, or other motions could still take it there, so this doesn't show that holes are captured slowly.", "In r²SCAN an atom moves by over 0.6 Å, so one straight vibration describes the change only roughly.", "A level that involves a strongly relaxed state can depend on the cell. "]}, "run_times": ["HSE06 relaxation and search for lower electronic states in our DFT code, 4 runs (144 atoms): 21 to 29 s each on one H100.", "HSE06 in our DFT code: both charges' relaxations, the points of both curves, and the searches for lower electronic states (144 atoms): 130 s on one H100.", "HSE06 relaxation of the perfect supercell, and band edges in the primitive cell, in our DFT code (144 atoms): 15 s on one H200.", "HSE06 electron–phonon couplings with the band edges in our DFT code (144 atoms): 122 s on one H100.", "DD-r²SCAN in our DFT code: both charges' relaxations, the points of both curves, and the searches for lower electronic states (144 atoms): 218 s on one H100.", "DD-r²SCAN relaxation of the perfect supercell, and band edges in the primitive cell, in our DFT code (144 atoms): 14 s on one H200.", "HISS in our DFT code: both charges' relaxations, the points of both curves, and the searches for lower electronic states (144 atoms): 219 s on one H100.", "HISS relaxation of the perfect supercell, and band edges in the primitive cell, in our DFT code (144 atoms): 24 s on one H200.", "r²SCAN in our DFT code: both charges' relaxations, the points of both curves, and the searches for lower electronic states (144 atoms): 709 s on 32 vCPUs (AMD EPYC 9755).", "r²SCAN relaxation of the perfect supercell, and band edges in the primitive cell, in our DFT code (144 atoms): 10 s on 32 vCPUs (AMD EPYC)."]}